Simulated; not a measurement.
{"formula": "SrAg2BiSb", "space_group": "P4/nmm", "property": "Mössbauer parameters", "of": {"nucleus": "121Sb"}, "method": {"name": "r²SCAN+rVV10", "program": "dft", "known_error": "In our tests its isomer shifts missed 16 measured ones by 0.5 mm/s on average, and its quadrupole couplings missed 83 measured ones of various elements, three of them Sb's, by 10% in the median."}, "notes": ["The parameters are for atoms at rest. Velocities are for the γ ray of 37.13 keV. The coupling is eQVzz, for the ground level's tabulated quadrupole moment Q of −543 mb (Stone, IAEA, INDC(NDS)-0833, 2021).", "The isomer shift is against InSb, from the density at the nucleus by a straight line that is fitted to the measured shifts of 16 sites. In our tests that line put InSb itself at +0.47 mm/s, and not at zero. How well it ranks similar crystals hasn't been tested.", "Spin–orbit coupling is left out, which can move the gradients at and beside Bi and Sb. In our tests it moved some heavy elements' by next to nothing, and Bi's in Bi₂Se₃ by over half."], "structure": {"origin_choice": 2, "cell": {"a": 4.7, "c": 12.112}, "sites": [["Sr", "2c", 0.25, 0.25, 0.228], ["Ag", "2a", 0.75, 0.25, 0], ["Ag", "2c", 0.25, 0.25, 0.648], ["Bi", "2b", 0.75, 0.25, 0.5], ["Sb", "2c", 0.25, 0.25, 0.8675]], "relaxed_in": "r²SCAN+rVV10", "starting_structure": "a calculated one from the Open Quantum Materials Database"}, "values": {"sites": {"Sb": {"isomer_shift_mm_per_s": 1.4, "quadrupole_coupling_mm_per_s": -2.32, "Vzz_1e21_V_per_m2": 5.29, "asymmetry": 0, "Vzz_axis": "along c (towards a neighbouring Ag)"}}}, "ground_state": {"method": "r²SCAN+rVV10", "program": "dft", "energy_above_hull_meV_per_atom": 55, "magnetic_order": "none"}, "notes_on_the_results": {"notes": ["By Löwdin's projections, Sb's valence shell holds 1.58 s and 4.09 p electrons, of which the p orbital along the axis of Vzz holds 1.33 electrons, and the two across it 1.38 each on average. These counts move charge from anions to cations, so they compare only between sites with like neighbours, and to about 0.03 electron. In our tests an imbalance of under 0.2 electron followed the gradient poorly. In a few test crystals an s electron was worth about −19 mm/s of shift, and a p electron +1."]}, "run_times": {"this_property": ["r²SCAN+rVV10 single point with electric field gradients, 2 runs (10 atoms): 14 s (726 k-points) and 20 s (1,568 k-points) on 16 vCPUs (AMD EPYC).", "r²SCAN+rVV10 single point (10 atoms, 324 k-points): 38 s on 4 vCPUs (AMD EPYC).", "Together these used 12 vCPU-minutes."]}}